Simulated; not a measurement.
{"material": "amorphous Si₈₇Zn₁₃ oxide", "family": "silicate glasses and oxynitrides", "design": {"base": "Si", "second": "Zn", "second_percent": 13, "third": null, "third_percent": 0, "fourth": null, "fourth_percent": 0, "nitrogen": 0}, "nominal_atomic_percent": {"O": 65.16, "Si": 30.31, "Zn": 4.53}, "method": "One cell of this glass, which learned potentials quenched from the melt and DFT then relaxed. One cell's values scatter about the glass's. Springs kept the hot anions from pairing. So fast a quench leaves more disorder than a real glass has, and the composition may really crystallise or unmix. VASP then calculated the cells in r²SCAN+rVV10 at one k-point, without spin. A cell counts as relaxed if no force is over 0.15 eV/Å. A learned potential proposes how the ions follow a strain or a field, and directions in which it slides are pinned. That can leave one cell's modulus a fifth too high. The moduli are Voigt's averages, an upper bound. Neighbours are counted within 1.32 times the cation's usual distance to its three nearest anions, and their means are over the cations. The mean bond length averages each kind of bond's median. The formation energy is from the elements' crystals and molecules, whose runs had their own cutoff and k-meshes, with no correction. The electrons' responses are plain r²SCAN's. The spectrum is of independent electrons on a finer mesh, with the empty bands raised by HSE06's shift. Tauc's line is fitted where α is 30,000 to 200,000 per cm, and no gap is given where it ends well below the cells' lowest transitions. The index is at 633 nm, from ε∞ in a finite field, with that spectrum's dispersion.", "check_against_measurements": {"summary": "Against measurements on dense films and bulk glasses of oxides and oxynitrides, this method's mean error, and its root-mean-square error in a change, were: density 1% low and 5% (45 cases); Young's modulus 18% low and 21% (29 cases); index 1% high and 3% (34 cases); dielectric constant κ 3% low and 37% (76 cases); Tauc gap 13% low and 23% (31 cases, and 1 with no value). Over amorphous materials of all sorts, they were 1% high and 2% for 50 bond lengths, and 1% high and 13% for 53 coordination numbers. No formation energy or thermal conductivity was compared.", "properties": {"density": {"bar": "met", "least_change_taken_as_resolved": "12%"}, "Young's modulus": {"bar": "missed, with an error in a change of 21% (23% among films), against a bar of 11% and 64% for predicting no change", "least_change_taken_as_resolved": "26%"}, "refractive index": {"bar": "missed, with an error in a change of 4.1% among films, against a bar of 3.5% and 19% for predicting no change", "least_change_taken_as_resolved": "7%"}, "dielectric constant κ": {"bar": "missed, with an error in a change of 37% (45% among films), against a bar of 15% and 90% for predicting no change", "least_change_taken_as_resolved": "45%"}, "Tauc gap": {"bar": "missed, with an error in a change of 23%, against a bar of 9% and 39% for predicting no change", "least_change_taken_as_resolved": "26%"}, "mean bond length": {"bar": "missed, with an error in a change of 2.7% among films, against a bar of 2% and 22% for predicting no change", "least_change_taken_as_resolved": "4%"}, "mean coordination number": {"bar": "missed, with an error in a change of 13% (15% among films), against a bar of 10% and 69% for predicting no change", "least_change_taken_as_resolved": "17%"}}}, "atoms_in_the_cell": {"O": 64, "Si": 30, "Zn": 4}, "density_g_per_cm3": 2.533, "youngs_modulus_gpa": 60.459, "mean_coordination": 3.912, "mean_bond_length_angstrom": 1.653, "formation_energy_ev_per_atom": -2.835, "static_dielectric_constant": 4.512, "refractive_index": 1.512, "tauc_gap_ev": 5.829, "bulk_modulus_gpa": 45.071, "shear_modulus_gpa": 23.683, "electronic_dielectric_constant": 2.261, "hse06_gap_between_levels_at_gamma_ev": 5.768, "failures": [], "structure_from_the_learned_potential": {"cubic_cell_side_angstrom": 11.207, "positions_angstrom": {"O": [[2.249, 7.132, 4.634], [1.593, 5.515, 8.903], [8.092, 0.033, 9.304], [6.187, 4.726, 8.332], [9.107, 2.373, 8.638], [3.718, 3.954, 8.451], [2.403, 8.924, 0.326], [0.723, 0.454, 6.742], [0.098, 4.469, 2.878], [0.133, 10.678, 0.731], [10.346, 0.246, 3.516], [4.973, 8.975, 0.333], [9.33, 7.926, 10.699], [6.247, 6.957, 3.906], [3.783, 6.655, 0.54], [3.357, 8.326, 2.599], [6.43, 2.175, 0.85], [3.446, 11.089, 6.397], [6.034, 0.855, 5.154], [7.546, 4.962, 2.676], [2.23, 1.382, 2.234], [10.255, 8.807, 5.069], [2.044, 3.864, 1.18], [6.254, 6.585, 1.214], [10.489, 6.783, 8.554], [9.282, 4.278, 4.404], [4.947, 4.937, 2.789], [1.616, 10.743, 4.457], [8.076, 6.353, 8.782], [9.364, 9.202, 2.561], [10.619, 0.524, 9.65], [6.979, 6.257, 6.339], [1.234, 8.159, 9.428], [4.991, 7.941, 6.09], [7.169, 10.441, 6.933], [1.317, 1.747, 11.013], [5.308, 4.492, 11.114], [6.315, 9.401, 9.181], [8.852, 1.778, 11.178], [0.121, 5.67, 5.27], [3.881, 2.267, 0.327], [2.298, 4.991, 6.461], [8.427, 2.554, 2.54], [8.092, 10.696, 4.467], [2.565, 4.505, 3.74], [10.541, 2.74, 6.402], [8.314, 1.521, 6.28], [8.766, 8.848, 8.305], [3.763, 8.947, 9.222], [5.593, 2.472, 9.538], [9.912, 6.713, 3.373], [6.929, 3.281, 4.659], [1.785, 10.709, 9.762], [8.086, 0.147, 1.856], [5.51, 2.676, 6.893], [8.429, 4.222, 7.057], [5.528, 6.986, 9.918], [1.355, 2.995, 7.974], [1.691, 6.342, 2.144], [4.68, 5.405, 5.304], [4.418, 2.898, 4.482], [0.636, 8.518, 2.959], [1.324, 7.321, 6.992], [1.971, 2.07, 5.576]], "Si": [[5.232, 6.089, 0.045], [7.461, 5.407, 7.628], [2.142, 0.424, 5.676], [0.866, 6.918, 8.494], [1.98, 7.606, 3.109], [8.959, 10.749, 3.095], [5.702, 6.691, 5.436], [1.525, 6.258, 5.795], [0.788, 2.149, 6.719], [5.299, 2.854, 11.097], [10.447, 5.292, 3.976], [6.257, 5.909, 2.672], [4.126, 4.445, 4.106], [7.911, 1.677, 1.281], [5.706, 2.432, 5.313], [2.319, 9.211, 9.941], [5.238, 3.442, 8.281], [1.628, 4.75, 2.436], [2.249, 4.36, 7.963], [0.677, 0.324, 10.633], [5.195, 8.582, 9.95], [9.151, 1.181, 9.706], [10.323, 8.265, 3.584], [9.063, 2.745, 7.071], [9.168, 7.501, 9.159], [8.027, 3.726, 3.572], [2.374, 2.275, 0.94], [7.62, 9.97, 8.425], [7.438, 0.267, 5.72], [3.68, 8.216, 1.01]], "Zn": [[10.991, 10.506, 5.257], [10.16, 9.201, 0.503], [0.897, 0.162, 2.636], [4.221, 9.501, 6.252]]}}, "structure_relaxed_by_dft": {"cubic_cell_side_angstrom": 11.173, "positions_angstrom": {"O": [[2.252, 7.119, 4.643], [1.587, 5.478, 8.91], [8.052, 0.031, 9.278], [6.155, 4.706, 8.273], [9.035, 2.382, 8.605], [3.706, 3.9, 8.452], [2.422, 8.951, 0.357], [0.733, 0.443, 6.716], [0.1, 4.449, 2.872], [0.108, 10.655, 0.716], [10.314, 0.234, 3.511], [4.991, 8.944, 0.334], [9.282, 7.921, 10.666], [6.236, 6.956, 3.861], [3.772, 6.645, 0.556], [3.372, 8.314, 2.617], [6.405, 2.161, 0.868], [3.477, 11.133, 6.382], [6.007, 0.835, 5.099], [7.546, 4.939, 2.661], [2.226, 1.373, 2.229], [10.211, 8.774, 5.081], [2.052, 3.859, 1.172], [6.26, 6.55, 1.177], [10.454, 6.756, 8.537], [9.26, 4.25, 4.416], [4.947, 4.915, 2.768], [1.64, 10.703, 4.438], [8.034, 6.34, 8.758], [9.34, 9.159, 2.551], [10.578, 0.548, 9.584], [6.971, 6.274, 6.304], [1.23, 8.11, 9.465], [4.989, 7.969, 6.04], [7.116, 10.412, 6.908], [1.294, 1.751, 10.981], [5.273, 4.46, 11.075], [6.296, 9.353, 9.139], [8.824, 1.77, 11.148], [0.132, 5.651, 5.271], [3.864, 2.229, 0.303], [2.305, 4.963, 6.464], [8.415, 2.523, 2.551], [8.061, 10.631, 4.454], [2.558, 4.518, 3.732], [10.5, 2.726, 6.381], [8.281, 1.509, 6.243], [8.748, 8.827, 8.258], [3.741, 8.932, 9.198], [5.61, 2.438, 9.507], [9.885, 6.684, 3.373], [6.896, 3.267, 4.644], [1.758, 10.68, 9.712], [8.052, 0.127, 1.846], [5.486, 2.627, 6.87], [8.396, 4.226, 7.011], [5.475, 6.944, 9.858], [1.341, 2.966, 7.97], [1.684, 6.346, 2.144], [4.675, 5.414, 5.28], [4.384, 2.891, 4.467], [0.64, 8.51, 2.973], [1.34, 7.298, 7.01], [1.945, 2.09, 5.542]], "Si": [[5.208, 6.057, 0.031], [7.429, 5.408, 7.59], [2.154, 0.446, 5.644], [0.865, 6.886, 8.505], [1.988, 7.6, 3.12], [8.926, 10.7, 3.085], [5.697, 6.705, 5.397], [1.536, 6.239, 5.804], [0.776, 2.139, 6.703], [5.285, 2.824, 11.06], [10.42, 5.266, 3.98], [6.258, 5.889, 2.642], [4.12, 4.445, 4.09], [7.888, 1.662, 1.287], [5.673, 2.409, 5.286], [2.305, 9.192, 9.932], [5.229, 3.406, 8.254], [1.624, 4.75, 2.423], [2.245, 4.326, 7.965], [0.655, 0.332, 10.584], [5.173, 8.546, 9.911], [9.104, 1.188, 9.667], [10.294, 8.234, 3.592], [9.015, 2.745, 7.034], [9.132, 7.481, 9.129], [8.01, 3.706, 3.57], [2.367, 2.268, 0.931], [7.592, 9.937, 8.391], [7.404, 0.256, 5.688], [3.691, 8.211, 1.027]], "Zn": [[10.974, 10.465, 5.256], [10.106, 9.172, 0.527], [0.888, 0.157, 2.626], [4.278, 9.557, 6.215]]}}, "run_times": ["melt and quench on the learned potential PET-MAD-S 1.6 (with VASP's single points, to correct its pressure), 6 runs (98 to 101 atoms): 5,287 to 8,634 s each on 4 vCPUs (AMD EPYC).", "r²SCAN+rVV10 relaxation in VASP, 6 runs (98 to 101 atoms): 693 to 1,423 s each on 16 vCPUs (AMD EPYC, Intel Xeon).", "r²SCAN response to a field in VASP, 4 runs (98 to 101 atoms): 728 to 2,070 s each on 16 vCPUs (AMD EPYC, Intel Xeon).", "r²SCAN+rVV10 force constants in VASP, 4 runs (98 to 101 atoms): 816 to 1,805 s each on 16 vCPUs (AMD EPYC, Intel Xeon).", "r²SCAN+rVV10 elastic constants in VASP, 6 runs (98 to 101 atoms): 1,577 to 5,085 s each on 16 vCPUs (AMD EPYC, Intel Xeon).", "HSE06 levels in VASP, 4 runs (98 to 101 atoms): 142 to 224 s each on 16 vCPUs (AMD EPYC, Intel Xeon).", "r²SCAN optical spectrum in VASP, 4 runs (98 to 101 atoms): 376 to 846 s each on 16 vCPUs (AMD EPYC, Intel Xeon).", "r²SCAN response to a field in VASP (again, by damped steps, as the Born charges had missed their sum rule), 2 runs (100 to 101 atoms): 2,681 to 3,286 s each on 16 vCPUs (AMD EPYC)."]}